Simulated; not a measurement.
{"formula": "Na3NpHf2N6", "space_group": "C2/m", "property": "relaxed structure and formation energy", "method": {"name": "r²SCAN", "program": "dft", "known_error": "On compounds of Pa to Cm in our tests, with or without rVV10, it missed over 50 measured formation enthalpies by 0.07 to 0.08 eV per atom and 147 volumes by 2.2% on average."}, "notes": ["A learned potential took the relaxation's first steps, and DFT finished it. No distortion of lower symmetry was looked for, except any that an order of spins or orbitals brings, so the crystal may be unstable against one.", "The values with spin–orbit coupling rest on a further run, with no atom moved. All the others leave it out. With Pa to Cm we haven't tested the coupling's effect on the formation energy against measurement, and it can differ much between functionals and between programs.", "The hull is built from a list of measured and predicted phases of these elements, in the same method. Most of those were relaxed by a learned potential and then loosely by DFT, which in a few left the potential's cell as it was.", "In our tests the cohesive energies of 22 transition metals missed by 0.4 eV per atom on average, and a compound carries its elements' errors in proportion.", "In our tests the cohesive energies of Th to Cm missed by up to 1 eV per atom.", "A label such as Na1 counts that element's sites, in the structure's order.", "The formation energy is relative to bcc Na, α-Np, hcp Hf and N₂ molecules.", "Our list of phases has no other structure of this formula, so none was compared.", "Neptunium has no stable isotope, so this crystal is radioactive.", "With spin–orbit coupling a gap in r²SCAN is usually too narrow, so it needn't be nearer the real one than the gap without."], "values": {"formation_energy_eV_per_atom": -1.215, "energy_above_hull_meV_per_atom": 29, "cohesive_energy_eV_per_atom": 5.3, "band_gap_eV": 0.71, "gap_is_direct": false, "least_direct_gap_eV": 0.82, "density_g_per_cm3": 7.86, "volume_Å3_per_atom": 13.15, "magnetic_order": "none", "formation_energy_with_spin_orbit_eV_per_atom": -1.244, "band_gap_with_spin_orbit_eV": 0.55, "least_direct_gap_with_spin_orbit_eV": 0.59, "dimensions_of_bonding": 3, "is_polar": false, "nearest_neighbours_Å": {"Np–N": 2.12, "Hf–N": 2.21, "Na–N": 2.55}, "neighbours": {"Na1": "6 N (4 at 2.55 and 2 at 2.63 Å) [NaN₆ octahedron, angles 77 to 103°]", "Na2": "6 N (2 at 2.55, 2 at 2.56 and 2 at 2.61 Å) [NaN₆ octahedron, angles 77 to 102°]", "Np": "6 N (2 at 2.12 and 4 at 2.13 Å) and 6 Hf at 3.28 Å [NpN₆ octahedron, angles 83 to 97°]", "Hf": "6 N at 2.21 Å, 3 Hf (2 at 3.28 and 1 at 3.29 Å) and 3 Np at 3.28 Å [HfN₆ octahedron, angles 79 to 98°]", "N1": "1 Np at 2.12 Å, 2 Hf at 2.21 Å and 3 Na (2 at 2.56 and 1 at 2.63 Å)", "N2": "1 Np at 2.13 Å, 2 Hf at 2.21 Å and 3 Na (2 at 2.55 and 1 at 2.61 Å)"}, "shortest_distances_of_other_pairs_Å": {"Na–Na": 3.27, "Na–Hf": 3.39, "Na–Np": 3.4}, "lowest_mixture_of_other_formulas": [{"formula": "Na2NpHfN4", "space_group": "P2/m", "share_of_atoms": 0.667, "formation_energy_eV_per_atom": -1.229, "structure_is_from": "Alexandria"}, {"formula": "NaHf2N3", "space_group": "P-3m1", "share_of_atoms": 0.25, "formation_energy_eV_per_atom": -1.664, "structure_is_by_analogy": true}, {"formula": "NaN2", "space_group": "P4/mmm", "share_of_atoms": 0.062, "formation_energy_eV_per_atom": -0.142, "structure_is_from": "OQMD"}, {"formula": "Na", "share_of_atoms": 0.021}], "energy_above_that_mixture_meV_per_atom": 29}, "structure": {"cell": {"a": 5.681, "b": 9.85, "c": 5.951, "beta": 108.57}, "sites": [["Na", "2a", 0, 0, 0], ["Na", "4g", 0, 0.3322, 0], ["Np", "2d", 0, 0.5, 0.5], ["Hf", "4h", 0, 0.1668, 0.5], ["N", "4i", 0.2417, 0, 0.6895], ["N", "8j", 0.2247, 0.3388, 0.6909]], "relaxed_in": "r²SCAN", "before_relaxation": {"source": "a calculated one from the Alexandria database", "space_group": "C2/m", "cell": {"a": 5.707, "b": 9.892, "c": 6.009, "beta": 108.46}, "sites": [["Na", "2a", 0, 0, 0], ["Na", "4g", 0, 0.332, 0], ["Np", "2d", 0, 0.5, 0.5], ["Hf", "4h", 0, 0.1668, 0.5], ["N", "4i", 0.2408, 0, 0.6883], ["N", "8j", 0.2244, 0.3386, 0.6894]]}}, "notes_on_the_results": {"notes": ["Through its 6 N, each Na shares edges with 6 Na, 2 Np and 4 Hf, and corners with 2 Np and 4 Hf. Through its 6 N, Np shares edges with 6 Na and 6 Hf, and corners with 6 Na. Through its 6 N, Hf shares edges with 6 Na, 3 Np and 3 Hf, and corners with 6 Na.", "The relaxed crystal is itself among the listed phases, one from Alexandria.", "No moments survive from a start with parallel spins.", "The band gap is indirect, from Γ to the zone-boundary point k = (0, 1, 0.5). The least direct gap lies at Γ. Here k is in the reciprocal axes of the conventional cell.", "At its size, the gap in r²SCAN is typically 20 to 40% too narrow, by our tests, and can be under half the real one."]}, "run_times": {"relaxation_and_ground_state": ["The learned potential PET-OMat, first guess at the structure, which DFT may not use (12 atoms): 8 s on 4 vCPUs (AMD EPYC).", "r²SCAN single point, 4 runs (12 atoms): from 26 s (90 k-points) to 52 s (294 k-points) on 4 vCPUs, summing to 2.8 min.", "r²SCAN single point (12 atoms, 4×4×4 k-mesh, spin-polarised): 36 s on 16 vCPUs (AMD EPYC).", "r²SCAN relaxation (12 atoms, 5×5×5 k-mesh, 5 steps): 19 s on 16 vCPUs (AMD EPYC).", "r²SCAN single point with band energies (12 atoms, 160 k-points, bands at 228 k-points): 15 s on 16 vCPUs (AMD EPYC).", "r²SCAN single point with band energies (12 atoms, 160 k-points, bands at 28 k-points): 34 s on 4 vCPUs (Intel Xeon).", "r²SCAN+SOC single point with band energies, 2 runs (12 atoms, 90 k-points): 33 s (bands at 10 k-points) and 3.1 min (with a search for the band edges over many further k-points) on 16 vCPUs.", "Together these used 91 vCPU-minutes."]}}